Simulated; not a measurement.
{"formula": "C12H14IN6O2S", "space_group": "P-1", "property": "orbital make-up of the electronic states", "method": {"name": "r²SCAN+rVV10, with Löwdin's projections of the states", "program": "our DFT code", "known_error": "In our tests on 61 crystals, our DFT code and VASP agreed within 0.05 eV on a centre and 1 point on a share nine times in ten, but another choice of orbitals often changes a share by 10 to 60% of itself, and typically moves a centre by 0.1 eV, or by 0.3 for an early metal's d and 0.7 for a metal's p."}, "notes": ["Our DFT code projects the states on free atoms' orbitals, made orthogonal by Löwdin's method, and our own script averages over energy, so counts and shares are approximate.", "A shell's centre is the mean energy of the middle 80% of its filled states, over all its element's atoms, and its marks are the means around their 10% and 90% points. Its count includes its share of the bonds, so a formally empty shell has one too.", "Energies are from the valence-band top, and states are counted down to −12 eV. A shell may have gaps between its marks, so its centre is a mean and needn't be a level. Weight in a distant band can pull a mark far out, and the centre too.", "The shares of the highest filled and the lowest empty state are means over any states that are degenerate with them. Those within 0.3 eV can differ, since a flatter band nearby can outweigh that state.", "The rest of the states lies in shells that aren't named, such as most elements' outer s, or in no orbital, as between the atoms.", "These states are calculated without spin–orbit coupling, which would split I 5p.", "The remaining notes are on the crystal's structure and ground state.", "r²SCAN+rVV10 can choose the wrong magnetic order, or give one to a crystal that really has none."], "caution": "Some of these results are doubtful; see the notes after them.", "structure": {"cell": {"a": 7.291, "b": 9.863, "c": 12.362, "alpha": 105.78, "beta": 97.2, "gamma": 113.43}, "sites": [["C", "2i", 0.0228, 0.3371, 0.0271], ["C", "2i", 0.0427, 0.2857, 0.914], ["C", "2i", 0.0574, 0.874, 0.1497], ["C", "2i", 0.1774, 0.9786, 0.1001], ["C", "2i", 0.1881, 0.9142, 0.9847], ["C", "2i", 0.2899, 0.1456, 0.1608], ["C", "2i", 0.3083, 0.0182, 0.9281], ["C", "2i", 0.414, 0.2467, 0.1056], ["C", "2i", 0.4177, 0.1831, 0.9879], ["C", "2i", 0.4135, 0.0459, 0.764], ["C", "2i", 0.4793, 0.7897, 0.1847], ["C", "2i", 0.4779, 0.7207, 0.0715], ["H", "2i", 0.0784, 0.4187, 0.3267], ["H", "2i", 0.0455, 0.9189, 0.2374], ["H", "2i", 0.0515, 0.665, 0.5863], ["H", "2i", 0.1008, 0.4619, 0.0806], ["H", "2i", 0.1504, 0.7495, 0.732], ["H", "2i", 0.1346, 0.3689, 0.8769], ["H", "2i", 0.1436, 0.5745, 0.6558], ["H", "2i", 0.2103, 0.2212, 0.5305], ["H", "2i", 0.3124, 0.0946, 0.4981], ["H", "2i", 0.3137, 0.2049, 0.4158], ["H", "2i", 0.3989, 0.7199, 0.2335], ["H", "2i", 0.4, 0.5938, 0.0274], ["H", "2i", 0.4103, 0.9867, 0.6751], ["H", "2i", 0.4688, 0.2928, 0.5539], ["O", "2i", 0.3465, 0.5084, 0.3158], ["O", "2i", 0.3671, 0.5333, 0.6077], ["N", "2i", 0.0651, 0.6411, 0.662], ["N", "2i", 0.0882, 0.759, 0.9232], ["N", "2i", 0.2967, 0.2241, 0.2696], ["N", "2i", 0.3088, 0.9528, 0.8177], ["N", "2i", 0.3281, 0.2042, 0.5006], ["N", "2i", 0.483, 0.6007, 0.828], ["S", "2i", 0.4546, 0.4109, 0.2953], ["I", "2i", 0.1439, 0.793, 0.428]], "relaxed_in": "r²SCAN+rVV10", "starting_structure": "a measured one from the Crystallography Open Database"}, "values": {"filled_shells": {"C 2p": {"electrons_per_atom": 2.5, "centre_eV": -5.84, "lower_mark_eV": -9.7, "upper_mark_eV": -2.2}, "H 1s": {"electrons_per_atom": 0.5, "centre_eV": -7.79, "lower_mark_eV": -9.7, "upper_mark_eV": -4.6}, "O 2p": {"electrons_per_atom": 4.8, "centre_eV": -4.8, "lower_mark_eV": -8.2, "upper_mark_eV": -2.8}, "N 2p": {"electrons_per_atom": 3.7, "centre_eV": -6.08, "lower_mark_eV": -9.3, "upper_mark_eV": -2.0}, "S 3p": {"electrons_per_atom": 1.3, "centre_eV": -8.09, "lower_mark_eV": -10.4, "upper_mark_eV": -4.7}, "I 5p": {"electrons_per_atom": 5.7, "centre_eV": -1.22, "lower_mark_eV": -1.5, "upper_mark_eV": -1.0}}, "shares_within_0.3_eV_of_the_valence_band_top_percent": {"C 2p": 53, "N 2p": 33, "O 2p": 8, "S 3p": 2, "I 5p": 1, "the rest": 3}, "shares_within_0.3_eV_of_the_conduction_band_bottom_percent": {"C 2p": 56, "N 2p": 31, "O 2p": 7, "S 3p": 3, "the rest": 3}, "shares_of_the_highest_filled_state_percent": {"C 2p": 54, "N 2p": 32, "O 2p": 8, "S 3p": 2, "I 5p": 1, "the rest": 3}, "shares_of_the_lowest_empty_state_percent": {"C 2p": 54, "N 2p": 32, "O 2p": 7, "S 3p": 3, "the rest": 3}}, "ground_state": {"method": "r²SCAN+rVV10", "program": "our DFT code", "energy_above_hull_meV_per_atom": 181, "magnetic_order": "antiferromagnetic"}, "notes_on_the_results": {"notes": ["What a shell has below the lowest energy that is counted, as in the 2s bands of N, O and F, is left out, so its count can be short. That limit may run through a band here, so the marks and centres of S 3p may depend on it.", "The remaining notes are on the crystal's structure and ground state.", "Each spin is spread over several atoms or lies between them. The spin density's absolute value adds up to 1.32 μB per formula unit, and the moments within atomic spheres, without their signs, to 0.48. The state that counts as parallel spins has a net moment of 1.00 μB per formula unit, though part of that state's own spin density is opposed, so that its absolute value adds up to 1.33.", "Where a spin is spread over several atoms, as here, the gap in r²SCAN+rVV10 was typically about half of HSE06's in our tests."]}, "run_times": {"this_property": ["Our DFT code, r²SCAN+rVV10 single point with density of states (144 atoms, 36 k-points, 140-point k-mesh for the density of states, spin-polarised): 42 min on 16 vCPUs (Intel Xeon)."]}}